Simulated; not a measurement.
{"formula": "SmErCr2O8", "space_group": "F222", "property": "band gap", "method": {"name": "HSE06, without phonons or spin–orbit coupling", "program": "our DFT code", "known_error": "In our tests on 44 magnetic insulators of 3d metals, HSE06 missed the measured gap, mostly an edge of absorption, by 0.7 eV on average, and was usually too wide."}, "notes": ["The least direct gap is taken within one spin.", "HSE06's band edges were sought on its k-mesh, at points where the ground state's bands lie at or near their edges, and where its own levels pointed to a narrower gap. So a place that symmetry doesn't fix is usually taken from those bands, and is only rough.", "Real 4f levels can lie within the gap, and absorb light below it.", "HSE06 can hold up moments and open a false gap in a compound that is really a metal, as many with one d electron or a mixed valence are.", "Coordinates of k are in the reciprocal axes of the conventional cell.", "The remaining notes are on the crystal's structure and ground state.", "Sm and Er are calculated as trivalent, with their 4f electrons held in the core, so those moments and levels are left out. Their PAW files are pslibrary's, regenerated with an added f projector that was set by agreement with VASP.", "Sm's empty 4f level may really lie below the conduction band, and narrow the gap.", "r²SCAN+U can choose the wrong magnetic order, or give one to a crystal that really has none.", "With a U, an order of the d orbitals can distort a crystal far more than it really does."], "structure": {"cell": {"a": 6.259, "b": 10.072, "c": 10.156}, "sites": [["Sm", "4a", 0, 0, 0], ["Er", "4c", 0.25, 0.25, 0.25], ["Cr", "4b", 0, 0, 0.5], ["Cr", "4d", 0.25, 0.25, 0.75], ["O", "16k", 0.0732, 0.1574, 0.8362], ["O", "16k", 0.1697, 0.0909, 0.4056]], "relaxed_in": "r²SCAN+U (U = 1 eV on Cr)", "starting_structure": "a calculated one from the Alexandria database"}, "values": {"band_gap_eV": 1.99, "gap_type": "indirect", "valence_top_at": "near k = (0.42, 0.99, 0)", "conduction_bottom_at": "Γ", "least_direct_gap_eV": 2.3, "least_direct_gap_at": "near k = (0, 0.44, 0)", "sizes_of_the_largest_moments_within_atomic_spheres_μB": {"Cr": 0.79}}, "ground_state": {"method": "r²SCAN+U", "program": "our DFT code", "energy_above_hull_meV_per_atom": 7, "band_gap_eV": 0.37, "magnetic_order_without_4f_moments": "ferromagnetic"}, "notes_on_the_results": {"notes": ["Both edges belong to the majority spin.", "The remaining notes are on the crystal's structure and ground state.", "The crystal's structure is within 0.1 Å of space group I-4m2.", "The crystal's relaxation began in space group I-4m2 with 12 atoms in the primitive cell, and didn't keep that symmetry."]}, "run_times": {"this_property": ["Our DFT code, HSE06 single point with band energies (12 atoms, 45 k-points, bands at 10 k-points, spin-polarised): 3.4 min on 16 vCPUs (AMD EPYC)."]}}